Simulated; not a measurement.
{"defect": "a vacancy of P", "passivant": "H", "place": "2.0 Å into the InP from interface 1, the upper cation-terminated (001) face of InP under Al₂O₃", "stack": "Al₂O₃ on In-terminated InP(001)", "series": ["the passivants of one P vacancy (at P89, a vacancy of P) in a stack of Al₂O₃ on In-terminated InP(001), by the passivant"], "model": "The clean cell has 262 atoms and is 11.8 × 11.8 Å in the plane. It repeats 19 Å of InP and 13 Å of amorphous Al₂O₃, with no vacuum. The cell is a periodic stack of 19 Å of InP(001), at its own r²SCAN lattice in the plane, and 13 Å of amorphous Al₂O₃, of about 3.2 g/cm³. The channel's two faces have 34 In–O and 2 In–H bonds. The film has just enough oxygen to close every shell. The learned potentials NEP89 and PET-MAD melted the film and cooled it over about 140 ps, with restraints that kept the faces' chosen bonds, the layers and a small dipole, and kept it from crystallising. It was chosen from several such quenches for a clean gap and a weak field in the channel, in r²SCAN, as Al₂O₃ on cation-terminated In₀.₅Ga₀.₅As(001), whose elements were then changed. r²SCAN made and undid 12 defects in it, to let it settle, and relaxed its atoms and its period. A real interface has many local structures, and this is only one model. The disorder of so small a cell leaves a built-in field of about 0.5 V/nm in the film, in HSE06, which shifts its levels with depth.", "method": "Plane-wave PAW DFT in our DFT code, with waves that fade out about a cutoff of 510 eV and end at 561, the one k-point (¼, ¼, ¼) and 0.01 eV of Gaussian smearing. The meta-GGA r²SCAN and the screened hybrid HSE06 each relaxed all the atoms, at a fixed lattice. The learned potential PET-MAD, which knows no charge, relaxed 78 starts of the bare defect and 44 with the passivant, and proposed their forms. Rough neutral single points, and then the relaxed states' orbitals, suggested which charges could be stable with the Fermi level between about -0.2 and 1.6 eV on HSE06's scale below. No charge past ±4 was tried, nor past ±2 in a cell that differs from the clean one only by an O atom or an added H. r²SCAN relaxed the likeliest forms, and any that were built by rule, with the charge +3, +2, +1, 0, −1, −2, −3 or −4 when bare and +2, +1, 0, −1, −2, −3 or −4 with the passivant. In each charge that the bare defect or the passivated one held, it also relaxed any new form among the lowest two that another learned potential found from those forms and 32 or more distortions. For the bare and the passivated defect that search had two rounds, whose starts and forms are counted together, repeats included. The second had more and other distortions, and handed up to twice as many forms to r²SCAN. Since the first binding energies suggested that the two cells had settled differently, each was then also started from the other's stable states, with the passivant taken out or put in as ions. At the last, a form in which the passivant had left the vacancy also counted if its charge lay at either of them. Where the passivant lay over 1.2 Å above or below the vacancy, and the fitted dipole put the charge towards that, the model of the images was centred where that dipole was least, of five points from one to the other. At the last, one or more charges were also relaxed from the next charge's atoms. HSE06 relaxed the lowest of them, and further starts. Each charge's lowest state was then solved again with a free spin and a search for lower electronic states. A charge counts only if it stays at the defect, and its periodic images are removed by this study's own solution of Komsa and Pasquarello's model for layered dielectrics. The single points are only of the charges that HSE06 holds. So small a cell can't show a shallow level. A layer's band edges are calculated apart, in the same functional on a k-mesh, and lined up by the potential at its inner atoms. They are the bulk material's, and lack a thin layer's confinement, though a monolayer's are those of the lone sheet. A crystal's have r²SCAN's shift from spin–orbit coupling, which nothing else has, and a glass's lie in the tails of its bands. No energy has vibrations or temperature.", "known_errors": "Against 10 measured activation energies of H₂'s reaction with dangling bonds and of the H's loss, with zero-point terms, HSE06 was 0.35 eV off on average (16% of their size). That missed our marks, but beat predicting no change between like cases. The others' mean misses were: HISS 0.36 eV (17%), r²SCAN 0.39 eV (18%). At the Si and Ge of a channel, its barriers counted from H₂ in the gas were on average 0.33 eV too low (21%), and its energies to free an H atom 0.48 eV too high (18%). Some of the measured barriers count from H₂ dissolved in the oxide, which could move that first error by 0.1 eV (6%) either way. Those are all in Si, SiGe, SiC or SiO₂, and no other material's, passivant's or step's energy was checked. r²SCAN's anharmonic X–H stretches were on average 2.6% from 12 measured ones, some of them on free surfaces. That failed our check, as it did no better between like cases than predicting no change. Against 10 measured levels of dangling bonds at Si and SiC under SiO₂, HSE06 was 0.58 eV off on average (28% of the gap). That failed our check, as it did no better between like cases than predicting no change. On Si its +1/0 levels were on average 0.31 eV too low (28%), and its 0/−1 levels 0.13 eV too high (12%). On SiC those of a C adatom over a second-layer C, which may not be the measured centre, were 2.01 eV too high (62%). Against 46 measured levels of main-group defects in bulk crystals, placed in the middle of such stacks' channels, HSE06 gave a value for 43, and was 0.13 eV off on average (7% of the gap). That missed our marks, but beat predicting no change between like cases. Against 24 measured levels of transition metals placed likewise, HSE06 was 0.18 eV off on average (13% of the gap). That passed our check. Against 9 measured levels in insulators, which are less surely assigned, HSE06 gave a value for 7, and was 0.54 eV off on average (8% of the insulator's calculated gap), mostly too low. That missed our marks, but beat predicting no change between like cases. Against 36 measured valence offsets at insulators, HSE06 was 0.73 eV off on average (36% of their size), mostly too low. That missed our marks, but beat predicting no change between like cases. HSE06's isotropic hyperfine couplings were a median of 22% from 9 measured ones. That missed our marks, but beat predicting no change between like cases. This stack's HSE06 barrier for electrons from the valence edge of InP into amorphous Al₂O₃, as a mean over its interfaces, is 0.16 eV (4%) over the median of 2 laboratories' measurements, which span 0.6 eV. A 4×4 k-mesh moved r²SCAN's formation energies of seven defects by up to 0.03 eV (about 1%) in a stack on Si that is 12 Å wide, and a Si vacancy's by 0.18 eV (about 5%) in one of 11 Å. The search for forms had one round unless the method says two, and it can miss a lower one, above all in a glass. After one round, a harder search put some charge over 0.1 eV lower in r²SCAN in 18 of 70 random defects, by 0.55 eV on average (19% of those formation energies) and up to 1.3. After two, a third round did so in 8 of 50 others, by 0.47 eV on average (23% of those formation energies) and up to 1.0. A state with fewer than two unpaired electrons had our DFT code's light search for lower electronic states, and its standard one lowered none of 180 such states. In 139 defects, VASP's r²SCAN levels on the same structures differed by 0.02 eV on average (0.8% of the first layer's HSE06 gap). In 73 cases drawn at random, a wider search from another seed found a passivated form over 0.1 eV lower in r²SCAN for 21, by up to 3.44 eV (74% of its binding energy). In 69 cases, VASP's r²SCAN binding energy on the same structures differed by 0.03 eV on average (0.5%).", "notes": ["In HSE06's charge +4 the passivant has left the vacancy's neighbours, and bonds only to O111. That charge's energies and levels are those of the open vacancy with the passivant beside it.", "In HSE06's charge +2 the passivant has left the vacancy's neighbours, and bonds only to O113. That charge's energies and levels are those of the open vacancy with the passivant beside it.", "In HSE06's charge +1 the passivant has left the vacancy's neighbours, and bonds only to O113. That charge's energies and levels are those of the open vacancy with the passivant beside it.", "The lone interstitial: In HSE06's charge +1 it brings the new bond P57–H263. In HSE06's charge −1 it brings the new bond In66–H263.", "At a level outside the gap of InP, one of the two charges would in time give its carrier to those bands. It stays at the defect here, since this thin cell's gap is wider or its own atoms hold it.", "Bare: In HSE06 these atoms have left their sites in the clean stack, by up to 1.7 Å: in charge +1, 0 and −1, In99. The energies and levels of such a charge include that rearrangement.", "Bare: In charge +1 the atoms ended in different forms in HSE06 and r²SCAN, so part of their difference is one of structure.", "With the passivant: In HSE06 these atoms have left their sites in the clean stack, by up to 1.7 Å: in charge +4, +2, +1, 0, −1 and −2, In99. The energies and levels of such a charge include that rearrangement.", "With the passivant: In charge 0 the atoms ended in different forms in HSE06 and r²SCAN, so part of their difference is one of structure.", "With the passivant: In HSE06's charge −2 the stack has rebonded well beyond the defect, and an atom over 5 Å away has moved by over 1 Å. Its energy and levels include that rearrangement.", "With the passivant: In charge +4 it lies 1.1 Å into the amorphous Al₂O₃ from interface 1, the upper cation-terminated (001) face of InP under Al₂O₃.", "With the passivant: In charge +2 it lies 0.7 Å into the amorphous Al₂O₃ from interface 1, the upper cation-terminated (001) face of InP under Al₂O₃.", "With the passivant: In charge +1 it lies 0.8 Å into the amorphous Al₂O₃ from interface 1, the upper cation-terminated (001) face of InP under Al₂O₃.", "With the passivant: In charge −1 it lies 3.2 Å into the InP from interface 1, the upper cation-terminated (001) face of InP under Al₂O₃.", "Bare: In a separate study, in a cell of twice the area, charge 0 didn't stay at the defect or gave no result, so it may be bound only by the small cell.", "Bare: In HSE06's charge −1 the atoms that have moved or rebonded reach nearly or right across the cell, so that form may need its own periodic images. "], "conventions": "Edges, levels and orbitals count from each functional's own valence edge of InP, where that layer comes nearest to the bare defect, though a lone interstitial inside that layer counts from the edge at its own place. A built-in field makes that edge vary with depth, which moves any energy that changes the charge. A binding energy is what it takes to remove the passivant, and a reaction energy is negative where passivation gives energy off. An energy at an edge or at mid-gap has the Fermi level there in InP, and each defect in its lowest held charge. Atoms keep their numbers in the clean stack, added ones follow those, and z runs across the layers. Each near atom is at its periodic image nearest the defect, so a bond may cross the cell's edge. An IAO charge is an atom's charge in our DFT code's intrinsic atomic orbitals.", "band_edges_eV": {"HSE06": {"InP": {"valence": 0.0, "conduction": 1.32}, "amorphous Al₂O₃": {"valence": -1.73, "conduction": 3.7}}, "HISS": {"InP": {"valence": 0.0, "conduction": 1.7}, "amorphous Al₂O₃": {"valence": -2.2, "conduction": 4.31}}, "TASK": {"InP": {"valence": 0.0, "conduction": 1.78}, "amorphous Al₂O₃": {"valence": -1.27, "conduction": 4.85}}, "r²SCAN": {"InP": {"valence": 0.0, "conduction": 1.0}, "amorphous Al₂O₃": {"valence": -1.17, "conduction": 3.21}}, "G₀W₀ from HSE06, in the bulk crystal, on HSE06's scale, with no like correction to the defect's levels": {"known_error": "G₀W₀'s edges aren't shown to be better than the hybrids'. It has no vertex terms or vibrations, its gap of Si is 1.41 eV, or 26% over the 1.12 measured at room temperature, and a start from r²SCAN made seven crystals' gaps 6 to 15% narrower.", "InP": {"valence": -0.57, "conduction": 0.9}}}, "binding_energy_eV": {"against a free H atom": {"with both in charge +2": {"HSE06": 3.79, "HISS": 3.8, "r²SCAN": 3.81}, "with both in charge +1": {"HSE06": 2.18, "HISS": 2.13, "r²SCAN": 2.24}, "with both in charge 0": {"HSE06": 2.45, "HISS": 2.55, "r²SCAN": 2.56}, "with both in charge −1": {"HSE06": 2.3, "HISS": 2.38, "r²SCAN": 2.4}, "at the valence edge": {"HSE06": 3.23, "HISS": 3.49, "r²SCAN": 2.91}, "at mid-gap": {"HSE06": 2.52, "HISS": 2.49, "r²SCAN": 2.41}, "at the conduction edge": {"HSE06": 2.39, "HISS": 2.39, "r²SCAN": 2.54}}, "against interstitial H, as found at one place 9.1 Å into the InP": {"at the valence edge, where HSE06 gives that the charge +1": {"HSE06": 1.13}, "at the conduction edge, where HSE06 gives that the charge −1": {"HSE06": 1.51, "r²SCAN": 1.6}}}, "reaction_energy_at_mid-gap_eV": {"exchanging atoms with H₂ molecules": {"HSE06": -0.26, "HISS": -0.23, "r²SCAN": -0.08}}, "effect on the gap of InP": {"bare, it has a deep level in the gap; with the passivant, it has a deep level in the gap, but in charge +4 and +2 the passivant has left the vacancy": ["HSE06", "HISS"], "bare, it has a deep level in the gap; with the passivant, it has a deep level in the gap, but in charge +2 the passivant has left the vacancy": ["TASK", "r²SCAN"]}, "lowest_held_charges_as_the_Fermi_level_rises_through_that_gap": {"bare": {"HSE06": ["+1", "0", "−1"], "HISS": ["+3", "+1", "0", "−1"], "TASK": ["+1", "0", "−1"], "r²SCAN": ["+1", "0", "−1"]}, "passivated": {"HSE06": ["+4", "+2", "0"], "HISS": ["+4", "+2", "0"], "TASK": ["+2", "0", "−1", "−2"], "r²SCAN": ["+2", "0"]}}, "charge_transition_levels_eV": {"bare": {"+3/+2, which are never the lowest together in HSE06": {"HSE06": 0.58, "HISS": 0.73, "TASK": 0.13, "r²SCAN": 0.24}, "+3/+1": {"HSE06": -0.01, "HISS": 0.14, "TASK": -0.28, "r²SCAN": -0.33}, "+2/+1, which are never the lowest together in HSE06": {"HSE06": -0.6, "HISS": -0.46, "TASK": -0.68, "r²SCAN": -0.9}, "+1/0": {"HSE06": 1.2, "HISS": 1.42, "TASK": 0.94, "r²SCAN": 0.88}, "0/−1": {"HSE06": 1.26, "HISS": 1.54, "TASK": 1.15, "r²SCAN": 0.99}}, "passivated": {"+4/+2": {"HSE06": 0.03, "HISS": 0.22, "TASK": -0.46}, "+2/+1, which are never the lowest together in HSE06": {"HSE06": 1.0, "HISS": 1.21, "TASK": 0.71, "r²SCAN": 0.67}, "+2/0": {"HSE06": 0.97, "HISS": 1.1, "TASK": 0.61, "r²SCAN": 0.62}, "+1/0, which are never the lowest together in HSE06": {"HSE06": 0.94, "HISS": 1.0, "TASK": 0.51, "r²SCAN": 0.56}, "0/−1": {"HSE06": 1.41, "HISS": 1.71, "TASK": 1.37, "r²SCAN": 1.14}, "−1/−2": {"HSE06": 1.68, "HISS": 1.93, "TASK": 1.64, "r²SCAN": 1.4}}}, "agreement_of_the_functionals": {"spread_of_the_binding_energy_at_mid-gap": "0.11 eV, or 4% of HSE06's binding energy", "all_give_the_reaction_with_the_elements_one_sign": true}, "bare_at_mid-gap_in_HSE06": [{"charge": "+1", "net_spin_moment_mu_B": 0, "atoms": [{"atom": "In98", "bonds_angstrom": {"O110": 2.084, "O107": 2.119, "P90": 2.456, "In99": 2.872}, "bond_angles_degrees": [89.0, 91.9, 93.4, 100.6, 116.3, 150.6], "iao_charge": 0.68, "iao_charge_in_the_clean_stack": 0.81}, {"atom": "In84", "bonds_angstrom": {"P74": 2.483, "P75": 2.503, "P92": 2.515}, "bond_angles_degrees": [115.3, 118.7, 119.3], "iao_charge": 0.42, "iao_charge_in_the_clean_stack": 0.33}, {"atom": "In81", "bonds_angstrom": {"P94": 2.463, "P78": 2.516, "P73": 2.54}, "bond_angles_degrees": [111.4, 115.6, 129.1], "iao_charge": 0.43, "iao_charge_in_the_clean_stack": 0.33}, {"atom": "In99", "bonds_angstrom": {"O105": 2.105, "O111": 2.166, "O137": 2.17, "In98": 2.872}, "bond_angles_degrees": [84.2, 86.6, 88.1, 91.3, 107.0, 163.9], "iao_charge": 0.79, "iao_charge_in_the_clean_stack": 1.0}, {"atom": "P94", "bonds_angstrom": {"In81": 2.463, "In102": 2.532, "In86": 2.554}, "bond_angles_degrees": [90.2, 102.8, 108.9], "iao_charge": -0.38, "iao_charge_in_the_clean_stack": -0.35}, {"atom": "In97", "bonds_angstrom": {"O109": 2.042, "O107": 2.088, "O112": 2.181, "P91": 2.548}, "bond_angles_degrees": [82.7, 96.8, 106.8, 114.1, 116.5, 138.3], "iao_charge": 1.05, "iao_charge_in_the_clean_stack": 0.86}, {"atom": "P96", "bonds_angstrom": {"In104": 2.482, "In83": 2.517, "In88": 2.545}, "bond_angles_degrees": [95.1, 98.4, 102.0], "iao_charge": -0.34, "iao_charge_in_the_clean_stack": -0.31}, {"atom": "O184", "bonds_angstrom": {"Al202": 1.715, "Al143": 1.772, "Al207": 1.836}, "bond_angles_degrees": [89.7, 129.2, 134.8], "iao_charge": -0.92, "iao_charge_in_the_clean_stack": -0.9}], "distances_across_the_defect_angstrom": {"In98–In99": 2.87, "In84–In99": 3.87, "In98–In81": 4.51, "In98–In84": 4.6, "In81–In99": 4.89, "In84–In81": 5.16}, "new_bonds_angstrom": {"In97–O112": 2.18, "In98–In99": 2.87, "In99–O137": 2.17, "Al143–O184": 1.77}, "broken_bonds_angstrom": {"P94–In97": 3.56, "P96–In99": 4.15, "In99–O184": 3.58, "O112–Al143": 3.01}, "largest_move_of_a_host_atom_angstrom": {"within 5 Å": 1.57, "beyond": 1.12}, "localised_orbitals": [{"eV": 1.72, "spin": "both", "filling": 0.0, "share_on_the_near_atoms": 0.64, "largest_shares": {"In84": 0.28, "In98": 0.07, "In99": 0.07, "P75": 0.06}}, {"eV": 1.96, "spin": "both", "filling": 0.0, "share_on_the_near_atoms": 0.48, "largest_shares": {"In81": 0.2, "In84": 0.05, "P73": 0.04, "P78": 0.04}}, {"eV": 2.52, "spin": "both", "filling": 0.0, "share_on_the_near_atoms": 0.43, "largest_shares": {"In99": 0.11, "In98": 0.08, "In84": 0.06, "P90": 0.05}}], "included_correction_for_periodic_images_eV": 0.05}], "passivated_in_HSE06": [{"charge": "+4", "net_spin_moment_mu_B": 0, "atoms": [{"atom": "H263", "bonds_angstrom": {"O111": 1.021}, "iao_charge": 0.39}, {"atom": "In99", "bonds_angstrom": {"O105": 2.049, "O184": 2.059, "O162": 2.229, "P96": 2.458}, "bond_angles_degrees": [70.5, 77.1, 99.6, 105.3, 112.6, 155.0], "iao_charge": 1.06, "iao_charge_in_the_clean_stack": 1.0}, {"atom": "O111", "bonds_angstrom": {"H263": 1.021, "Al145": 1.804, "Al202": 1.813}, "bond_angles_degrees": [102.9, 109.8, 110.7], "iao_charge": -0.81, "iao_charge_in_the_clean_stack": -0.89}], "new_bonds_angstrom": {"In98–O113": 2.22, "In99–O162": 2.23, "O111–H263": 1.02}, "broken_bonds_angstrom": {"In99–O111": 3.31}, "largest_move_of_a_host_atom_angstrom": {"within 5 Å": 1.47, "beyond": 0.59}, "included_correction_for_periodic_images_eV": 0.76}, {"charge": "+2", "net_spin_moment_mu_B": 0, "atoms": [{"atom": "H263", "bonds_angstrom": {"O113": 0.977}, "iao_charge": 0.38}, {"atom": "P94", "bonds_angstrom": {"In81": 2.477, "In102": 2.539, "In86": 2.574}, "bond_angles_degrees": [88.7, 104.2, 109.0], "iao_charge": -0.38, "iao_charge_in_the_clean_stack": -0.35}, {"atom": "In97", "bonds_angstrom": {"O109": 2.029, "O107": 2.128, "O112": 2.277, "P91": 2.525}, "bond_angles_degrees": [81.2, 96.4, 101.9, 103.9, 117.8, 143.9], "iao_charge": 1.0, "iao_charge_in_the_clean_stack": 0.86}, {"atom": "P96", "bonds_angstrom": {"In104": 2.478, "In83": 2.524, "In88": 2.547}, "bond_angles_degrees": [95.6, 98.4, 100.7], "iao_charge": -0.34, "iao_charge_in_the_clean_stack": -0.31}, {"atom": "In99", "bonds_angstrom": {"O105": 2.087, "O111": 2.149, "O137": 2.156, "In98": 2.82}, "bond_angles_degrees": [84.9, 87.3, 88.7, 91.5, 109.7, 161.0], "iao_charge": 0.84, "iao_charge_in_the_clean_stack": 1.0}, {"atom": "O184", "bonds_angstrom": {"Al202": 1.719, "Al143": 1.772, "Al207": 1.844}, "bond_angles_degrees": [89.5, 130.2, 133.8], "iao_charge": -0.91, "iao_charge_in_the_clean_stack": -0.9}, {"atom": "In101", "bonds_angstrom": {"O108": 2.08, "O235": 2.315, "P95": 2.575, "P90": 2.73}, "bond_angles_degrees": [89.3, 102.7, 107.1, 108.6, 117.6, 126.1], "iao_charge": 0.92, "iao_charge_in_the_clean_stack": 0.97}, {"atom": "O113", "bonds_angstrom": {"H263": 0.977, "Al180": 1.826, "Al210": 1.887}, "bond_angles_degrees": [102.4, 109.6, 129.5], "iao_charge": -0.76, "iao_charge_in_the_clean_stack": -0.88}], "new_bonds_angstrom": {"In97–O112": 2.28, "In98–In99": 2.82, "In99–O137": 2.16, "O113–H263": 0.98, "Al143–O184": 1.77}, "broken_bonds_angstrom": {"P94–In97": 3.36, "P96–In99": 4.09, "In99–O184": 3.52, "In101–O113": 2.72, "O112–Al143": 3.02}, "largest_move_of_a_host_atom_angstrom": {"within 5 Å": 1.55, "beyond": 0.97}, "localised_orbitals": [{"eV": 1.48, "spin": "both", "filling": 0.0, "share_on_the_near_atoms": 0.55, "largest_shares": {"In84": 0.21, "In98": 0.1, "In99": 0.09, "P92": 0.04}}, {"eV": 1.68, "spin": "both", "filling": 0.0, "share_on_the_near_atoms": 0.43, "largest_shares": {"In81": 0.18, "In84": 0.1, "In99": 0.04, "In98": 0.04}}, {"eV": 1.97, "spin": "both", "filling": 0.0, "share_on_the_near_atoms": 0.45, "largest_shares": {"In81": 0.1, "In99": 0.09, "In98": 0.06, "In84": 0.06}}], "included_correction_for_periodic_images_eV": 0.22, "near_atoms_angstrom": {"In81": [-1.32, -1.18, -1.29], "In99": [0.93, 1.5, 2.12], "In98": [2.14, -0.97, 1.49], "P94": [-2.28, -2.52, 0.56], "P73": [0.56, -2.27, -2.59], "O107": [0.8, -2.17, 2.74], "P78": [-2.41, 0.68, -2.58], "In84": [2.33, 2.42, -1.44], "O111": [-0.11, 0.52, 3.73], "P96": [-2.29, 3.45, 0.52], "O105": [0.53, 3.55, 2.17], "Al145": [0.24, -1.18, 4.13], "In102": [-3.83, -1.06, 1.93], "P74": [3.53, 0.6, -2.62], "H114": [-3.17, 0.0, 3.12], "P90": [3.67, -2.52, 0.32], "P75": [0.49, 3.66, -2.58], "In88": [-3.84, 2.16, -1.04], "O137": [2.48, 1.96, 3.54], "In97": [0.01, -4.12, 2.43], "H263": [2.34, -2.98, 3.16], "P91": [0.39, -5.19, 0.17], "In83": [-1.18, 5.02, -1.11], "Al202": [-0.51, 1.43, 5.2], "In86": [-3.83, -3.66, -1.15], "Al143": [-0.14, 4.17, 3.65], "O184": [-0.99, 2.99, 4.66], "O113": [3.14, -3.24, 3.67], "O109": [-1.15, -4.17, 4.09], "Al210": [3.45, -1.72, 4.74], "O108": [-4.97, -2.6, 2.96], "O112": [1.79, -5.44, 2.96], "In104": [-3.92, 5.1, 1.37], "In101": [5.32, -3.74, 2.12], "Al180": [3.02, -4.99, 4.16], "Al207": [-1.94, 4.37, 5.44], "P95": [-5.44, -5.09, 0.19], "O235": [4.71, -5.39, 3.62]}}, {"charge": "+1", "net_spin_moment_mu_B": 1, "atoms": [{"atom": "H263", "bonds_angstrom": {"O113": 0.981}, "iao_charge": 0.37}, {"atom": "In84", "bonds_angstrom": {"P75": 2.568, "P74": 2.574, "P92": 2.609}, "bond_angles_degrees": [104.1, 109.7, 111.0], "iao_charge": 0.19, "iao_charge_in_the_clean_stack": 0.33}, {"atom": "P94", "bonds_angstrom": {"In81": 2.478, "In102": 2.54, "In86": 2.573}, "bond_angles_degrees": [89.1, 103.7, 108.9], "iao_charge": -0.38, "iao_charge_in_the_clean_stack": -0.35}, {"atom": "In97", "bonds_angstrom": {"O109": 2.035, "O107": 2.114, "O112": 2.264, "P91": 2.518}, "bond_angles_degrees": [81.9, 95.3, 101.1, 103.9, 118.4, 144.4], "iao_charge": 0.99, "iao_charge_in_the_clean_stack": 0.86}, {"atom": "P96", "bonds_angstrom": {"In104": 2.473, "In83": 2.53, "In88": 2.547}, "bond_angles_degrees": [96.0, 98.0, 100.6], "iao_charge": -0.34, "iao_charge_in_the_clean_stack": -0.31}, {"atom": "In99", "bonds_angstrom": {"O105": 2.106, "O137": 2.197, "O111": 2.215, "In98": 2.838}, "bond_angles_degrees": [83.1, 83.9, 86.5, 89.9, 105.6, 165.2], "iao_charge": 0.8, "iao_charge_in_the_clean_stack": 1.0}, {"atom": "O184", "bonds_angstrom": {"Al202": 1.717, "Al143": 1.774, "Al207": 1.839}, "bond_angles_degrees": [89.7, 128.8, 135.5], "iao_charge": -0.91, "iao_charge_in_the_clean_stack": -0.9}, {"atom": "In101", "bonds_angstrom": {"O108": 2.083, "O235": 2.336, "P95": 2.561, "P90": 2.703}, "bond_angles_degrees": [89.7, 103.4, 108.0, 108.5, 117.7, 125.2], "iao_charge": 0.91, "iao_charge_in_the_clean_stack": 0.97}], "new_bonds_angstrom": {"In97–O112": 2.26, "In98–In99": 2.84, "In99–O137": 2.2, "O113–H263": 0.98, "Al143–O184": 1.77}, "broken_bonds_angstrom": {"P94–In97": 3.39, "P96–In99": 4.05, "In99–O184": 3.63, "In101–O113": 2.8, "O112–Al143": 3.0}, "largest_move_of_a_host_atom_angstrom": {"within 5 Å": 1.6, "beyond": 0.99}, "hirshfeld_spins": {"In84": 0.31, "In98": 0.14, "In99": 0.08, "P75": 0.07}, "hyperfine_couplings_MHz": [{"atom": "In84", "isotope": "In-115", "isotropic": 2693.4, "principal_values": [2590.2, 2597.6, 2892.3]}, {"atom": "In98", "isotope": "In-115", "isotropic": 1938.5, "principal_values": [1895.6, 1897.9, 2022.1]}, {"atom": "In99", "isotope": "In-115", "isotropic": -646.0, "principal_values": [-679.1, -670.6, -588.2]}, {"atom": "P75", "isotope": "P-31", "isotropic": 144.1, "principal_values": [116.7, 119.6, 195.8]}], "localised_orbitals": [{"eV": 0.52, "spin": "up", "filling": 1.0, "share_on_the_near_atoms": 0.6, "largest_shares": {"In84": 0.27, "In98": 0.12, "In99": 0.08, "P75": 0.08}}, {"eV": 1.42, "spin": "down", "filling": 0.0, "share_on_the_near_atoms": 0.6, "largest_shares": {"In84": 0.25, "In98": 0.13, "In99": 0.09, "P75": 0.06}}, {"eV": 1.82, "spin": "up", "filling": 0.0, "share_on_the_near_atoms": 0.43, "largest_shares": {"In81": 0.18, "In99": 0.06, "In98": 0.05, "In101": 0.05}}, {"eV": 1.87, "spin": "down", "filling": 0.0, "share_on_the_near_atoms": 0.41, "largest_shares": {"In81": 0.19, "In101": 0.05, "P73": 0.04, "In99": 0.04}}], "included_correction_for_periodic_images_eV": 0.08}, {"charge": "0", "net_spin_moment_mu_B": 0, "atoms": [{"atom": "H263", "bonds_angstrom": {"In81": 1.738}, "iao_charge": -0.16}, {"atom": "P96", "bonds_angstrom": {"In104": 2.466, "In83": 2.54, "In88": 2.549}, "bond_angles_degrees": [95.1, 97.6, 101.6], "iao_charge": -0.33, "iao_charge_in_the_clean_stack": -0.31}, {"atom": "In99", "bonds_angstrom": {"O105": 2.116, "O137": 2.218, "O111": 2.225, "In84": 2.944}, "bond_angles_degrees": [81.2, 83.8, 93.6, 104.6, 112.6, 158.5], "iao_charge": 0.82, "iao_charge_in_the_clean_stack": 1.0}, {"atom": "O184", "bonds_angstrom": {"Al202": 1.71, "Al143": 1.801, "Al207": 1.83}, "bond_angles_degrees": [89.2, 129.1, 135.7], "iao_charge": -0.92, "iao_charge_in_the_clean_stack": -0.9}, {"atom": "In101", "bonds_angstrom": {"O108": 2.085, "O235": 2.217, "P95": 2.554, "P90": 2.77}, "bond_angles_degrees": [83.6, 107.3, 110.0, 113.1, 114.7, 124.7], "iao_charge": 0.94, "iao_charge_in_the_clean_stack": 0.97}, {"atom": "O113", "bonds_angstrom": {"Al180": 1.782, "Al210": 1.828, "In98": 2.136}, "bond_angles_degrees": [95.2, 128.7, 131.0], "iao_charge": -0.89, "iao_charge_in_the_clean_stack": -0.88}, {"atom": "O112", "bonds_angstrom": {"Al180": 1.703, "In100": 1.987}, "bond_angles_degrees": [139.5], "iao_charge": -0.92, "iao_charge_in_the_clean_stack": -0.88}, {"atom": "Al143", "bonds_angstrom": {"O105": 1.714, "O162": 1.748, "O184": 1.801, "O238": 1.813}, "bond_angles_degrees": [85.6, 92.3, 105.2, 114.7, 124.5, 125.9], "iao_charge": 1.33, "iao_charge_in_the_clean_stack": 1.32}], "new_bonds_angstrom": {"In81–H263": 1.74, "In84–In99": 2.94, "In98–O113": 2.14, "In99–O137": 2.22, "Al143–O184": 1.8}, "broken_bonds_angstrom": {"P96–In99": 3.82, "In99–O184": 3.64, "In101–O113": 2.79, "O112–Al143": 2.95}, "largest_move_of_a_host_atom_angstrom": {"within 5 Å": 1.53, "beyond": 0.87}, "included_correction_for_periodic_images_eV": -0.02}, {"charge": "−1", "net_spin_moment_mu_B": 1, "atoms": [{"atom": "H263", "bonds_angstrom": {"In81": 1.845}, "iao_charge": -0.16}, {"atom": "In84", "bonds_angstrom": {"P74": 2.584, "P75": 2.59, "P92": 2.694, "In99": 3.243}, "bond_angles_degrees": [77.3, 100.0, 106.9, 108.2, 123.0, 127.4], "iao_charge": 0.23, "iao_charge_in_the_clean_stack": 0.33}, {"atom": "P94", "bonds_angstrom": {"In102": 2.518, "In86": 2.527, "In81": 2.546}, "bond_angles_degrees": [100.4, 101.8, 108.2], "iao_charge": -0.41, "iao_charge_in_the_clean_stack": -0.35}, {"atom": "In97", "bonds_angstrom": {"O109": 2.06, "O107": 2.071, "O112": 2.199, "P91": 2.533}, "bond_angles_degrees": [83.1, 95.7, 103.8, 111.2, 119.8, 138.9], "iao_charge": 1.03, "iao_charge_in_the_clean_stack": 0.86}, {"atom": "P96", "bonds_angstrom": {"In104": 2.477, "In83": 2.521, "In88": 2.554}, "bond_angles_degrees": [95.9, 98.6, 101.7], "iao_charge": -0.35, "iao_charge_in_the_clean_stack": -0.31}, {"atom": "In99", "bonds_angstrom": {"O105": 2.114, "O137": 2.188, "O111": 2.238, "In98": 2.822, "In84": 3.243}, "iao_charge": 0.78, "iao_charge_in_the_clean_stack": 1.0}, {"atom": "O184", "bonds_angstrom": {"Al202": 1.711, "Al143": 1.779, "Al207": 1.83}, "bond_angles_degrees": [89.8, 128.3, 136.9], "iao_charge": -0.92, "iao_charge_in_the_clean_stack": -0.9}, {"atom": "O112", "bonds_angstrom": {"Al180": 1.779, "In100": 2.117, "In97": 2.199}, "bond_angles_degrees": [103.9, 122.0, 128.8], "iao_charge": -0.87, "iao_charge_in_the_clean_stack": -0.88}], "new_bonds_angstrom": {"In81–H263": 1.84, "In84–In99": 3.24, "In97–O112": 2.2, "In98–In99": 2.82, "In99–O137": 2.19, "Al143–O184": 1.78}, "broken_bonds_angstrom": {"P94–In97": 3.54, "P96–In99": 4.22, "In99–O184": 3.67, "O112–Al143": 2.98}, "largest_move_of_a_host_atom_angstrom": {"within 5 Å": 1.65, "beyond": 1.07}, "hirshfeld_spins": {"In84": 0.25, "In98": 0.09, "In81": 0.07, "P92": 0.07}, "hyperfine_couplings_MHz": [{"atom": "In84", "isotope": "In-115", "isotropic": 3524.8, "principal_values": [3451.3, 3457.1, 3665.9]}, {"atom": "In98", "isotope": "In-115", "isotropic": 1051.6, "principal_values": [1021.8, 1025.5, 1107.5]}, {"atom": "In81", "isotope": "In-115", "isotropic": 598.0, "principal_values": [570.0, 572.0, 652.0]}, {"atom": "In99", "isotope": "In-115", "isotropic": -464.1, "principal_values": [-489.3, -484.0, -418.8]}], "localised_orbitals": [{"eV": 1.2, "spin": "up", "filling": 1.0, "share_on_the_near_atoms": 0.65, "largest_shares": {"In84": 0.2, "H263": 0.09, "In98": 0.08, "P92": 0.07}}, {"eV": 1.9, "spin": "down", "filling": 0.0, "share_on_the_near_atoms": 0.59, "largest_shares": {"In84": 0.18, "H263": 0.07, "In98": 0.07, "P92": 0.06}}], "included_correction_for_periodic_images_eV": 0.05}, {"charge": "−2", "net_spin_moment_mu_B": 0, "atoms": [{"atom": "H263", "bonds_angstrom": {"In81": 1.789}, "iao_charge": -0.14}, {"atom": "P94", "bonds_angstrom": {"In86": 2.511, "In102": 2.513, "In81": 2.528}, "bond_angles_degrees": [101.2, 102.2, 106.3], "iao_charge": -0.41, "iao_charge_in_the_clean_stack": -0.35}, {"atom": "In97", "bonds_angstrom": {"O107": 2.051, "O109": 2.065, "O112": 2.179, "P91": 2.53}, "bond_angles_degrees": [83.7, 95.2, 103.6, 109.6, 119.9, 139.8], "iao_charge": 1.02, "iao_charge_in_the_clean_stack": 0.86}, {"atom": "P96", "bonds_angstrom": {"In104": 2.479, "In83": 2.523, "In88": 2.552}, "bond_angles_degrees": [97.1, 99.1, 102.0], "iao_charge": -0.36, "iao_charge_in_the_clean_stack": -0.31}, {"atom": "In99", "bonds_angstrom": {"O105": 2.139, "O137": 2.232, "O111": 2.338, "In98": 2.779, "In84": 2.968}, "iao_charge": 0.72, "iao_charge_in_the_clean_stack": 1.0}, {"atom": "O184", "bonds_angstrom": {"Al202": 1.711, "Al143": 1.782, "Al207": 1.826}, "bond_angles_degrees": [89.8, 127.5, 138.2], "iao_charge": -0.92, "iao_charge_in_the_clean_stack": -0.9}, {"atom": "In101", "bonds_angstrom": {"O108": 2.115, "O113": 2.151, "P90": 2.637, "P95": 2.656}, "bond_angles_degrees": [87.6, 95.2, 97.9, 108.7, 126.4, 144.0], "iao_charge": 0.93, "iao_charge_in_the_clean_stack": 0.97}, {"atom": "O235", "bonds_angstrom": {"Al177": 1.731, "Al180": 1.745}, "bond_angles_degrees": [169.8], "iao_charge": -0.94, "iao_charge_in_the_clean_stack": -0.89}], "new_bonds_angstrom": {"In81–H263": 1.79, "In84–In99": 2.97, "In97–O112": 2.18, "In98–In99": 2.78, "In99–O137": 2.23, "Al143–O184": 1.78}, "broken_bonds_angstrom": {"P94–In97": 3.55, "P96–In99": 4.21, "In99–O184": 3.77, "In101–O235": 2.98, "O112–Al143": 2.97}, "largest_move_of_a_host_atom_angstrom": {"within 5 Å": 1.68, "beyond": 1.1}, "localised_orbitals": [{"eV": 1.47, "spin": "both", "filling": 1.0, "share_on_the_near_atoms": 0.65, "largest_shares": {"In84": 0.19, "In98": 0.1, "In99": 0.07, "H263": 0.07}}], "included_correction_for_periodic_images_eV": 0.19}], "hydrogen's_vibrations_in_r²SCAN": {"charge": "+2", "stretches_with_only_that_bond's_atoms_moving_per_cm": [{"bond": "O113–H263", "length_angstrom": 0.98, "with_H": {"harmonic": 3403, "anharmonic_fundamental": 3124}, "with_D": {"harmonic": 2478, "anharmonic_fundamental": 2330}}], "harmonic_modes_of_its_H_with_all_other_atoms_held_per_cm": [702, 1135, 3310], "their_zero_point_energy_eV": {"H": 0.319, "D": 0.226}}, "higher_forms_with_the_passivant": {"charge +4": {"HSE06": [{"eV_higher": 0.12, "net_spin_moment_mu_B": 0, "new_bonds_angstrom": {"In98–O113": 2.14, "O137–H263": 0.97}, "broken_bonds_angstrom": {"In101–O113": 2.85}}, {"eV_higher": 0.37, "net_spin_moment_mu_B": 0, "new_bonds_angstrom": {"In98–O113": 2.15, "O105–H263": 1.04}, "broken_bonds_angstrom": {"In101–O113": 2.79}}]}, "charge +2": {"HSE06": [{"eV_higher": 0.12, "net_spin_moment_mu_B": 0, "new_bonds_angstrom": {"In84–In99": 3.05, "P94–H263": 1.41, "In97–O112": 2.15, "In97–O162": 2.39, "In98–O113": 2.18, "In99–O137": 2.21, "Al143–O184": 1.79}, "broken_bonds_angstrom": {"P94–In97": 4.23, "P96–In99": 3.85, "In99–O184": 3.71, "In101–O113": 2.67, "O112–Al143": 3.0, "O162–Al207": 2.78}}, {"eV_higher": 0.47, "net_spin_moment_mu_B": 0, "new_bonds_angstrom": {"In84–In99": 3.08, "In97–O112": 2.17, "In97–O162": 2.2, "In98–O113": 2.1, "In99–O137": 2.22, "O107–H263": 0.98, "Al143–O184": 1.78}, "broken_bonds_angstrom": {"P94–In97": 3.62, "P96–In99": 3.8, "In97–O107": 2.72, "In99–O184": 3.76, "In101–O113": 3.2, "O112–Al143": 2.95, "O162–Al207": 2.74}}], "r²SCAN": [{"eV_higher": 0.41, "net_spin_moment_mu_B": 0, "new_bonds_angstrom": {"In84–In99": 3.06, "In97–O112": 2.19, "In97–O162": 2.24, "In98–O113": 2.11, "In99–O137": 2.23, "O107–H263": 0.99, "Al143–O184": 1.79}, "broken_bonds_angstrom": {"P94–In97": 3.51, "P96–In99": 3.71, "In97–O107": 2.65, "In99–O184": 3.77, "In101–O113": 3.26, "O112–Al143": 2.92, "O162–Al207": 2.83}}, {"eV_higher": 0.85, "net_spin_moment_mu_B": 0, "new_bonds_angstrom": {"In81–H263": 2.12, "In84–H263": 1.99, "In98–O113": 2.16}, "broken_bonds_angstrom": {"In101–O113": 2.82}}, {"eV_higher": 1.05, "net_spin_moment_mu_B": 0, "new_bonds_angstrom": {"In84–H263": 2.1, "In98–H263": 1.96}}]}, "charge +1": {"HSE06": [{"eV_higher": 0.04, "net_spin_moment_mu_B": 1, "new_bonds_angstrom": {"In84–In99": 3.01, "P94–H263": 1.41, "In97–O112": 2.14, "In98–O113": 2.19, "In99–O137": 2.22, "Al143–O184": 1.77}, "broken_bonds_angstrom": {"P94–In97": 4.17, "P96–In99": 3.89, "In99–O184": 3.65, "In101–O113": 2.71, "O112–Al143": 3.06}}, {"eV_higher": 0.36, "net_spin_moment_mu_B": 1, "new_bonds_angstrom": {"In97–O112": 2.14, "In97–O162": 2.26, "In98–In99": 2.85, "In99–O137": 2.2, "O107–H263": 0.98, "Al143–O184": 1.79}, "broken_bonds_angstrom": {"P94–In97": 3.78, "P96–In99": 4.1, "In97–O107": 2.53, "In99–O184": 3.73, "O112–Al143": 2.92, "O162–Al207": 2.66}}, {"eV_higher": 0.89, "net_spin_moment_mu_B": 1, "new_bonds_angstrom": {"In81–H263": 1.86, "In98–O113": 2.15}, "broken_bonds_angstrom": {"In101–O113": 2.94}}], "r²SCAN": [{"eV_higher": 0.06, "net_spin_moment_mu_B": 1, "new_bonds_angstrom": {"In84–In99": 2.99, "P94–H263": 1.41, "In97–O112": 2.16, "In97–O162": 2.44, "In98–O113": 2.18, "In99–O137": 2.23, "Al143–O184": 1.8}, "broken_bonds_angstrom": {"P94–In97": 4.15, "P96–In99": 3.78, "In99–O184": 3.74, "In101–O113": 2.83, "O112–Al143": 2.96, "O162–Al207": 2.79}}, {"eV_higher": 0.33, "net_spin_moment_mu_B": 1, "new_bonds_angstrom": {"In84–In99": 3.23, "In97–O112": 2.14, "In97–O162": 2.28, "In98–In99": 2.87, "In99–O137": 2.21, "O107–H263": 0.99, "Al143–O184": 1.79}, "broken_bonds_angstrom": {"P94–In97": 3.72, "P96–In99": 4.04, "In99–O184": 3.75, "O112–Al143": 2.9, "O162–Al207": 2.71}}, {"eV_higher": 0.89, "net_spin_moment_mu_B": 1, "new_bonds_angstrom": {"In81–H263": 1.9, "In84–H263": 2.14, "In98–O113": 2.17}, "broken_bonds_angstrom": {"In101–O113": 2.86}}, {"eV_higher": 1.02, "net_spin_moment_mu_B": 1, "new_bonds_angstrom": {"In84–H263": 2.01, "In98–H263": 1.96}}]}, "charge 0": {"HSE06": [{"eV_higher": 0.16, "net_spin_moment_mu_B": 0, "new_bonds_angstrom": {"In84–In99": 3.0, "In97–O112": 2.25, "In98–In99": 2.79, "In99–O137": 2.26, "O113–H263": 0.99, "Al143–O184": 1.78}, "broken_bonds_angstrom": {"P94–In97": 3.46, "P96–In99": 4.06, "In99–O184": 3.73, "In101–O113": 2.84, "O112–Al143": 2.99}}], "r²SCAN": [{"eV_higher": 0.12, "net_spin_moment_mu_B": 0, "new_bonds_angstrom": {"In81–H263": 1.75, "In84–In99": 2.93, "In98–O113": 2.17, "In99–O137": 2.23, "Al143–O184": 1.8}, "broken_bonds_angstrom": {"P96–In99": 3.79, "In99–O184": 3.65, "In101–O113": 2.67, "O112–Al143": 2.91}}, {"eV_higher": 0.29, "net_spin_moment_mu_B": 0, "new_bonds_angstrom": {"In84–In99": 2.98, "In97–O112": 2.26, "In98–In99": 2.8, "In99–O137": 2.26, "O113–H263": 0.99, "Al143–O184": 1.78}, "broken_bonds_angstrom": {"P94–In97": 3.38, "P96–In99": 4.01, "In99–O184": 3.73, "In101–O113": 2.8, "O112–Al143": 2.96}}, {"eV_higher": 0.59, "net_spin_moment_mu_B": 0, "new_bonds_angstrom": {"In81–In99": 3.08, "In84–H263": 1.8, "In98–O113": 2.17, "In99–H263": 2.11, "Al143–O184": 1.8}, "broken_bonds_angstrom": {"In99–O184": 3.54, "In101–O113": 2.68, "O112–Al143": 2.93}}, {"eV_higher": 0.97, "net_spin_moment_mu_B": 0, "new_bonds_angstrom": {"In81–In84": 3.05, "In98–H263": 1.79}}]}, "charge −1": {"r²SCAN": [{"eV_higher": 1.16, "net_spin_moment_mu_B": 1, "new_bonds_angstrom": {"In81–In98": 3.04, "In84–H263": 1.75}}]}, "charge −2": {"r²SCAN": [{"eV_higher": 0.85, "net_spin_moment_mu_B": 0, "new_bonds_angstrom": {"In81–In98": 2.98, "In81–In99": 3.17, "In84–H263": 1.77, "In97–O112": 2.23, "Al143–O184": 1.8}, "broken_bonds_angstrom": {"P78–In81": 2.92, "P94–In97": 3.2, "In99–O184": 3.44, "O112–Al143": 2.89}}]}}, "charges_tried_and_not_held_with_the_passivant": {"r²SCAN": {"−3": "an electron lay in the stack's own empty states, wholly or in part", "−4": "the charge or a change of bonds went elsewhere in the stack"}}, "run_times": ["r²SCAN relaxation in our DFT code, 21 runs (262 to 263 atoms): 101 to 623 s each on 16 vCPUs (AMD EPYC, Intel Xeon).", "search of the defect's forms with the learned potential PET-MAD, 6 runs (261 to 263 atoms): 205 to 534 s each on 16 vCPUs (AMD EPYC, Intel Xeon).", "r²SCAN single point with a search for lower states in our DFT code, 4 runs (262 to 263 atoms): 168 to 340 s each on 16 vCPUs (AMD EPYC).", "r²SCAN rough single points on the proposed forms in our DFT code, 14 runs (261 to 263 atoms): 74 to 213 s each on 16 vCPUs (AMD EPYC, AMD EPYC 9755, Intel Xeon, Intel Xeon 6975P-C).", "r²SCAN relaxation in our DFT code, 110 runs (261 to 262 atoms): 13 to 84 s each on one H100.", "relaxations with a learned potential, and not DFT, 28 runs (261 to 263 atoms): 6 to 22 s each on one shared H100.", "r²SCAN single point with a search for lower states in our DFT code, 17 runs (261 to 262 atoms): 13 to 29 s each on one H100.", "HSE06 relaxation in our DFT code (262 atoms): 233 s on 32 vCPUs (AMD EPYC).", "HSE06 single point with a search for lower states in our DFT code, 2 runs (262 to 263 atoms): 48 to 54 s each on one H200.", "HSE06 relaxation in our DFT code, 32 runs (261 to 263 atoms): 17 to 56 s each on one H100.", "HSE06 single point with a search for lower states in our DFT code, 16 runs (261 to 263 atoms): 45 to 55 s each on one H100.", "HISS single point with a search for lower states in our DFT code, 11 runs (261 to 262 atoms): 62 to 89 s each on one H100.", "HISS single point with a search for lower states in our DFT code (262 atoms): 61 s on one H200.", "TASK single point with a search for lower states in our DFT code, 11 runs (261 to 262 atoms): 14 to 19 s each on one H100.", "TASK single point with a search for lower states in our DFT code (262 atoms): 163 s on 16 vCPUs (AMD EPYC).", "r²SCAN displacements of hydrogen in our DFT code (262 atoms): 1,297 s on 16 vCPUs (AMD EPYC 9755).", "HSE06 relaxation in our DFT code, 3 runs (263 atoms): 21 to 47 s each on one H200."]}